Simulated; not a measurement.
{"formula": "NiCoSe2", "space_group": "P-4m2", "property": "magnetic moments under pressure", "method": {"name": "r²SCAN+rVV10, from cells of slightly less and more volume with the shape and atoms relaxed, at 0 K", "program": "dft", "known_error": "In our tests of r²SCAN on three strongly magnetic metals, the net moment's fall with pressure was within 12% of the measured one in two of them, but three times too small in YFe₂, and in 29 crystals whose d ln m/d ln V was 1 or more, another meta-GGA found no magnetic order in half, and typically differed by a factor of two in the rest."}, "notes": ["Its molecules, chains or layers are only weakly bound to one another, so the modulus, and any slope per GPa, is rough.", "The remaining notes are on the crystal's structure and ground state.", "Without a U, r²SCAN+rVV10 can turn an insulating sulfide or selenide with moments into a metal, as r²SCAN did GaV₄S₈ in our tests, though most such metals had no gap in HSE06 either.", "r²SCAN+rVV10 can give a metal moments that are too large, or that the real one lacks, and can choose the wrong order."], "caution": "The crystal's structure or ground state is in some doubt; see the notes after the results.", "structure": {"cell": {"a": 3.699, "c": 5.36}, "sites": [["Ni", "1a", 0, 0, 0], ["Co", "1b", 0.5, 0.5, 0], ["Se", "2g", 0, 0.5, 0.2656]], "relaxed_in": "r²SCAN+rVV10", "starting_structure": "a calculated one from the Alexandria database"}, "values": {"log_moment_slope_with_log_volume": 0.71, "hydrostatic_bulk_modulus_GPa": 34.2}, "ground_state": {"method": "r²SCAN+rVV10", "program": "dft", "energy_above_hull_meV_per_atom": 88, "magnetic_order": "ferrimagnetic"}, "notes_on_the_results": {"notes": ["With 2% less and more volume (steps of 0.02 in ln V), and the shape and atoms relaxed, in the same magnetic order, the pressure changes by +0.74 and −0.62 GPa, which is a bulk modulus of 34.2 GPa. Each 1% of volume changes a by 0.18% and c by 0.63%.", "The integral of the spin density's size, which is 0.60 μB per atom, changes by −1.47% when squeezed and by +1.36% when stretched, so d ln m/d ln V is 0.71. The net moment changes by −0.046 and +0.025 μB per formula unit.", "The remaining notes are on the crystal's structure and ground state.", "Another structure of this formula, one from the Materials Project in space group P-3m1, lies 18 meV per atom below the crystal."]}, "run_times": {"this_property": ["r²SCAN+rVV10 relaxation in a fixed cell, 8 runs (16 atoms, 300 k-points, spin-polarised): from 65 s (2 steps) to 4.5 min (4 steps) on 16 vCPUs, summing to 23 min."]}}